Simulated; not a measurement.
{"formula": "HfZr2Pd2Cu2As4", "space_group": "Pm", "property": "Bader charges", "method": {"name": "r²SCAN, with Bader's analysis of the density", "program": "our DFT code", "known_error": "In our tests on over 100 crystals, our DFT code's and VASP's mean charges of an element differed by 0.01 e in the median, and by about 0.3 e at most, in perchlorates, where our DFT code's match a calculation with all the electrons."}, "notes": ["Sites are numbered by element in the order of the structure's list, and are given only where an element's atoms differ by 0.05 e or more.", "A Bader charge is not an oxidation state: in a salt it's usually smaller, and in an alloy it also counts how the atoms share the space.", "Our own script averages the atoms' charges, and gives any maximum of the density on a bond between two like atoms of a non-metal or metalloid to those atoms.", "Electrons between the atoms, as in an electride, count as an atom's unless the density has a maximum there.", "The values leave out spin–orbit coupling."], "values": {"mean_charges_e": {"Hf": 1.71, "Zr": 1.57, "Pd": -0.5, "Cu": 0.01, "As": -0.97}, "charges_of_unlike_sites_e": {"Pd1": -0.55, "Pd2": -0.45, "Cu1": -0.03, "Cu2": 0.06, "As1": -1.04, "As2": -1.18, "As3": -0.84, "As4": -0.83}, "mean_basin_volumes_Å3": {"Hf": 14.1, "Zr": 14.3, "Pd": 18.6, "Cu": 13.3, "As": 21.9}}, "structure": {"cell": {"a": 6.553, "b": 3.88, "c": 7.633, "beta": 90.84}, "sites": [["Hf", "1a", 0, 0, 0], ["Zr", "1b", 0.0759, 0.5, 0.3538], ["Zr", "1b", 0.575, 0.5, 0.4914], ["Pd", "1a", 0.3851, 0, 0.2325], ["Pd", "1b", 0.6885, 0.5, 0.1026], ["Cu", "1a", 0.9198, 0, 0.6279], ["Cu", "1b", 0.1696, 0.5, 0.7402], ["As", "1a", 0.2889, 0, 0.5671], ["As", "1a", 0.7833, 0, 0.3157], ["As", "1b", 0.2927, 0.5, 0.0366], ["As", "1b", 0.7875, 0.5, 0.7901]], "relaxed_in": "r²SCAN", "starting_structure": "a calculated one from the Open Quantum Materials Database"}, "ground_state": {"method": "r²SCAN", "program": "our DFT code", "energy_above_hull_meV_per_atom": 73, "magnetic_order": "none"}, "run_times": {"this_property": ["Our DFT code, r²SCAN single point with Bader charges (11 atoms, 448 k-points): 30 s on 16 vCPUs (AMD EPYC)."]}}